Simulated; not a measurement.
{"formula": "NaBaFe2F9", "space_group": "P2_1/c", "property": "electric field gradients and quadrupole couplings", "method": {"name": "r²SCAN+U (U = 2.5 eV on Fe)", "program": "dft", "known_error": "In our tests on 74 crystals, none a known magnet or with a U, 83 quadrupole couplings lay typically 10% from the measured ones, but small ones can be far off, and in four salts with nearly degenerate d orbitals Fe's Mössbauer splittings were mostly 1.6 to 3 times too large."}, "notes": ["The gradients are for atoms at rest. Vzz is the tensor's principal value of largest size. A coupling is the size of eQVzz/h, for the isotope's tabulated quadrupole moment Q (Stone, IAEA, INDC(NDS)-0833, 2021). A site's number counts its element's sites in the structure's order.", "The gradients are those of the magnetic state, whose order, uneven filling of the orbitals or slight distortion can give a site a gradient or an asymmetry that the structure's symmetry forbids. Where it makes a site's atoms differ, the largest is given. An NQR line leaves out the hyperfine field of that order, which would split it.", "The remaining notes are on the crystal's structure and ground state.", "In our tests on five chlorides and bromides, the gap in r²SCAN with a U was up to 1.5 eV too narrow. We have tested no fluoride, whose gap may be several eV too narrow.", "r²SCAN+U can choose the wrong magnetic order, or give one to a crystal that really has none."], "caution": "Some of these results are doubtful; see the notes after them.", "values": {"sites": {"Na": {"Vzz_1e21_V_per_m2": 0.97, "asymmetry": 0.93, "Vzz_axis": "at 90° to its shortest bond (to F)", "isotope": "23Na", "quadrupole_coupling_size_MHz": 2.43, "highest_NQR_line_MHz": 1.38}, "Ba": {"Vzz_1e21_V_per_m2": 5.55, "asymmetry": 0.39, "isotope": "137Ba", "quadrupole_coupling_size_MHz": 31.7, "highest_NQR_line_MHz": 16.2}, "Fe1": {"Vzz_1e21_V_per_m2": 1.12, "asymmetry": 0.16}, "Fe2": {"Vzz_1e21_V_per_m2": -1.37, "asymmetry": 0.67}, "F1": {"Vzz_1e21_V_per_m2": 8.62, "asymmetry": 0.52}, "F2": {"Vzz_1e21_V_per_m2": 6.1, "asymmetry": 0.24}, "F3": {"Vzz_1e21_V_per_m2": 6.07, "asymmetry": 0.33}, "F4": {"Vzz_1e21_V_per_m2": 6.04, "asymmetry": 0.2}, "F5": {"Vzz_1e21_V_per_m2": 5.93, "asymmetry": 0.13}, "F6": {"Vzz_1e21_V_per_m2": 9.07, "asymmetry": 0.45}, "F7": {"Vzz_1e21_V_per_m2": 5.95, "asymmetry": 0.39}, "F8": {"Vzz_1e21_V_per_m2": 5.78, "asymmetry": 0.07}, "F9": {"Vzz_1e21_V_per_m2": 9.35, "asymmetry": 0.14}}}, "structure": {"cell": {"a": 5.458, "b": 17.478, "c": 8.951, "beta": 125.17}, "sites": [["Na", "4e", 0.0302, 0.0383, 0.2946], ["Ba", "4e", 0.1559, 0.7138, 0.9358], ["Fe", "4e", 0.3132, 0.1236, 0.0915], ["Fe", "4e", 0.49, 0.5811, 0.7329], ["F", "4e", 0.0867, 0.5764, 0.4984], ["F", "4e", 0.1123, 0.0825, 0.5525], ["F", "4e", 0.1147, 0.208, 0.9322], ["F", "4e", 0.2859, 0.1644, 0.2783], ["F", "4e", 0.2988, 0.6652, 0.2988], ["F", "4e", 0.3249, 0.0683, 0.9042], ["F", "4e", 0.3118, 0.5792, 0.8609], ["F", "4e", 0.4915, 0.1889, 0.7805], ["F", "4e", 0.4979, 0.0314, 0.2414]], "relaxed_in": "r²SCAN+U (U = 2.5 eV on Fe)", "starting_structure": "a measured one from the Crystallography Open Database"}, "ground_state": {"method": "r²SCAN+U", "program": "dft", "energy_above_hull_meV_per_atom": 0, "magnetic_order": "antiferromagnetic"}, "notes_on_the_results": {"notes": ["Where the asymmetry is near 1, Vzz's sign and axis say little."]}, "run_times": {"this_property": ["r²SCAN+U single point with electric field gradients (52 atoms, 72 k-points, spin-polarised): 3.1 min on 16 vCPUs (AMD EPYC)."]}}